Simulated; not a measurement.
{"formula": "MnAuSn", "space_group": "F-43m", "property": "magnetocrystalline anisotropy and orbital moments", "method": {"name": "r²SCAN with spin–orbit coupling, by second variation with a local stand-in for r²SCAN's exchange–correlation kernel in the spins' response", "program": "dft", "known_error": "We haven't tested its orbital moments against measurements."}, "notes": ["Orbital moments are means over a site's atoms, within atomic spheres, in second variation, and positive where parallel to the atom's spin.", "The finest k-mesh has 729 points, with 48 empty bands and a smearing of 0.1 eV.", "The remaining notes are on the crystal's structure and ground state.", "r²SCAN can give a metal moments that are too large, or that the real one lacks, and can choose the wrong order.", "r²SCAN's large moments on Mn made several metals' volumes over 5% too large in our tests."], "structure": {"cell": {"a": 6.344}, "sites": [["Mn", "4a", 0, 0, 0], ["Au", "4c", 0.25, 0.25, 0.25], ["Sn", "4b", 0.5, 0.5, 0.5]], "relaxed_in": "r²SCAN", "starting_structure": "a calculated one from the Materials Project"}, "values": {"anisotropy_constant_MJ_per_m3": null, "spin_magnetisation_T": 0.76, "orbital_moments_μB": {"spins along a": {"Mn": 0.013, "Au": 0.029, "Sn": -0.004}}}, "measured": ["Measured: saturation moment per atom 1.267 μB (saturation magnetisation)."], "ground_state": {"method": "r²SCAN", "program": "dft", "energy_above_hull_meV_per_atom": 0, "magnetic_order": "ferromagnetic"}, "notes_on_the_results": {"notes": ["Spin–orbit coupling is added to the collinear state by second variation. In r²SCAN the spin moments within atomic spheres are Mn 4.23, Au 0.04, Sn −0.08 μB.", "The crystal and its order are cubic, so to second order in the coupling no direction is favoured. The fourth-order constant that is left isn't calculated. In a metal it is usually some hundredths of a MJ/m³, but can be much more where an atom has a large orbital moment."]}, "run_times": {"this_property": ["r²SCAN single point with force-theorem magnetic anisotropy (3 atoms, 9×9×9 k-mesh, spin-polarised): 27 s on 4 vCPUs (AMD EPYC)."]}}